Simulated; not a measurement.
{"formula": "AlN", "space_group": "P4_2/mnm", "property": "self-trapping of a carrier as a small polaron", "of": {"carrier": "electron"}, "method": {"name": "r²SCAN supercell at one k-point, searched from several distortions in PBEsol, with the carrier's self-interaction avoided by taking its energy from an orbital of the distorted, neutral cell and its forces from a run with a twentieth of it", "program": "VASP 6.6.1, with our DFT code for the permittivities", "known_error": "In 34 cases in oxides and halides, of which only three were free holes, it agreed with measurement on whether a carrier traps itself."}, "notes": ["A starting distortion around a single atom was calculated for Al, and for no other element.", "The remaining notes are on the crystal's structure and ground state.", "The gap in r²SCAN is typically 20 to 30% too narrow, by our tests."], "caution": "The crystal's structure or ground state is in some doubt; see the notes after the results.", "values": {"trapping_energy_eV": 0.0}, "structure": {"cell": {"a": 5.286, "c": 3.1}, "sites": [["Al", "4f", 0.1768, 0.1768, 0], ["N", "4g", 0.1848, 0.8152, 0]], "relaxed_in": "r²SCAN", "starting_structure": "a calculated one from the Open Quantum Materials Database"}, "ground_state": {"method": "r²SCAN", "program": "our DFT code", "energy_above_hull_meV_per_atom": 33, "magnetic_order": "none"}, "notes_on_the_results": {"notes": ["The supercell has 64 atoms, and its images lie 9.7 Å apart. In that cell, at one mean-value k-point, away from Γ, VASP relaxed two starting distortions with PBEsol, in which none bound the electron, and then the likeliest of them with r²SCAN. In r²SCAN, at that k-point, the undistorted cell's lowest empty orbital is 77% on N and 23% on Al, counting only what lies within spheres about the atoms, which would miss much of it if it is s-like.", "No self-trapped electron was found. From the likeliest starting structure it spread too far to count as localised in both functionals, even when the forces that it exerts on the atoms were artificially increased. So the trapping energy is given as 0. A large polaron, wider than the cell, isn't ruled out.", "The remaining notes are on the crystal's structure and ground state.", "The crystal lies 33 meV per atom above another structure of this formula, a measured one (COD 9008860) in space group P6_3mc."]}, "run_times": {"this_property": ["Our DFT code, r²SCAN single point (8 atoms, 90 k-points): 4 s on 4 vCPUs (AMD EPYC).", "Our DFT code, r²SCAN DFPT Γ-point phonons, permittivity and Born charges with their ground state (8 atoms, 90 k-points, further k-points of its own for the field's response): 16 s on 4 vCPUs (AMD EPYC)."]}}